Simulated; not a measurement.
{"series": "A molecule breaks one of a surface atom's bonds (the etchant: HF; the proton's relay: NH₃; the surface: β-Si₃N₄(0001) with 6.0 Cl and 6.0 NH per nm²; the site: 1; the atom's end groups: Cl; the atom's bonds to the solid: 3; the kind of bond: one to the solid)", "what_changes": "the bond", "about": "These values are gathered from the members' own records, and the series may have further members that aren't given here. A pair of members is compared in the methods that have both. The methods disagree on it if two put it in opposite orders, each by more than any stated margin, and it's otherwise too close to tell if one is within that margin. Signs are counted likewise. A percentage is null where the mean size is within the margin. Agreement between methods doesn't show that they're right.", "quantities": [{"quantity": "the saddle's energy from the gas, in eV"}, {"quantity": "the adsorption energy, in eV", "methods_and_checks": ["Plane-wave PAW DFT on slabs in VASP 6.6.1, with no zero-point terms. A learned potential proposed the structures, r²SCAN+rVV10 converged them, and any other method is a single point on those. Where 17 saddles from the same search were set against experiments, mostly for small molecules on silicon and metals, r²SCAN+rVV10's energy from the gas was off by 0.38 eV on average (70% of their mean size), and too low in 16. Against seven measured activation energies of eliminations from silanes, halodisilanes and germanes in the gas, r²SCAN+rVV10 with zero-point terms was off by 0.18 eV on average (8%), and missed our mark on the changes between like reactions (0.28 eV off, or about 100% of their mean size). On those molecules ωB97M-V (7%) and CCSD(T) (5%) met our marks. The highest step of one atom's removal didn't predict the measured activation energies of eight whole etches of Si and SiO₂, and missed our mark. Three of those, all by halogens or their atoms, had a stage for which no path to a stable product was found, and the other five were off by 0.8 eV on average (about 80%). These checks, and any counts of repeated searches, are from calculations in our DFT code, another code. The quickest 26 of 28 steps that were searched afresh in both codes had the same sort of outcome, though in one a search found only a part of the path. Their r²SCAN+rVV10 barriers and other energies differed by a mean 0.018 eV (under 2%), and by at most 0.05 eV but for two reaction energies (0.13 and 0.28 eV), whose searches probably found different products. The other 2 weren't compared. RPBE has no dispersion term, so can put a state that dispersion binds, as it does a large adsorbed molecule, far too high. The methods' agreement is therefore also counted without it. A value “on a cluster” is a hybrid's on the slab, corrected to the named method on a cluster that is cut from it, and so isn't independent of that hybrid's."], "agreement": {"margin": 0.03, "all methods but CCSD(T) on a cluster and RPBE and ωB97M-V on a cluster": {"on_each_pair's_order": {"agree": 0, "disagree": 0, "too_close_to_tell": 1}}, "all methods": {"on_each_pair's_order": {"agree": 0, "disagree": 0, "too_close_to_tell": 1}}, "HSE06-D3(BJ) against r²SCAN+rVV10": {"on_each_pair's_order": {"agree": 0, "disagree": 0, "too_close_to_tell": 1}, "mean_difference": 0.18, "mean_absolute_difference_as_percent_of_the_mean_size": 17.1}, "rev-vdW-DF2 against r²SCAN+rVV10": {"on_each_pair's_order": {"agree": 0, "disagree": 0, "too_close_to_tell": 1}, "mean_difference": 0.12, "mean_absolute_difference_as_percent_of_the_mean_size": 11.4}, "CCSD(T) on a cluster against r²SCAN+rVV10": {"on_each_pair's_order": {"agree": 0, "disagree": 0, "too_close_to_tell": 1}, "mean_difference": 0.335, "mean_absolute_difference_as_percent_of_the_mean_size": 31.9}, "RPBE against r²SCAN+rVV10": {"on_each_pair's_order": {"agree": 0, "disagree": 0, "too_close_to_tell": 1}, "mean_difference": 0.86, "mean_absolute_difference_as_percent_of_the_mean_size": 81.9}, "ωB97M-V on a cluster against r²SCAN+rVV10": {"on_each_pair's_order": {"agree": 0, "disagree": 0, "too_close_to_tell": 1}, "mean_difference": 0.275, "mean_absolute_difference_as_percent_of_the_mean_size": 26.2}}}, {"quantity": "the reaction energy, in eV", "methods_and_checks": ["Plane-wave PAW DFT on slabs in VASP 6.6.1, with no zero-point terms. A learned potential proposed the structures, r²SCAN+rVV10 converged them, and any other method is a single point on those. Where 17 saddles from the same search were set against experiments, mostly for small molecules on silicon and metals, r²SCAN+rVV10's energy from the gas was off by 0.38 eV on average (70% of their mean size), and too low in 16. Against seven measured activation energies of eliminations from silanes, halodisilanes and germanes in the gas, r²SCAN+rVV10 with zero-point terms was off by 0.18 eV on average (8%), and missed our mark on the changes between like reactions (0.28 eV off, or about 100% of their mean size). On those molecules ωB97M-V (7%) and CCSD(T) (5%) met our marks. The highest step of one atom's removal didn't predict the measured activation energies of eight whole etches of Si and SiO₂, and missed our mark. Three of those, all by halogens or their atoms, had a stage for which no path to a stable product was found, and the other five were off by 0.8 eV on average (about 80%). These checks, and any counts of repeated searches, are from calculations in our DFT code, another code. The quickest 26 of 28 steps that were searched afresh in both codes had the same sort of outcome, though in one a search found only a part of the path. Their r²SCAN+rVV10 barriers and other energies differed by a mean 0.018 eV (under 2%), and by at most 0.05 eV but for two reaction energies (0.13 and 0.28 eV), whose searches probably found different products. The other 2 weren't compared. RPBE has no dispersion term, so can put a state that dispersion binds, as it does a large adsorbed molecule, far too high. The methods' agreement is therefore also counted without it. A value “on a cluster” is a hybrid's on the slab, corrected to the named method on a cluster that is cut from it, and so isn't independent of that hybrid's."], "agreement": {"margin": 0.03, "all methods but RPBE and CCSD(T) on a cluster and ωB97M-V on a cluster": {"on_each_pair's_order": {"agree": 1, "disagree": 0}}, "all methods": {"on_each_pair's_order": {"agree": 1, "disagree": 0}}, "HSE06-D3(BJ) against r²SCAN+rVV10": {"on_each_pair's_order": {"agree": 1, "disagree": 0}, "mean_difference": 0.19, "mean_absolute_difference_as_percent_of_the_mean_size": 27.3}, "rev-vdW-DF2 against r²SCAN+rVV10": {"on_each_pair's_order": {"agree": 1, "disagree": 0}, "mean_difference": 0.045, "mean_absolute_difference_as_percent_of_the_mean_size": 12.2}, "RPBE against r²SCAN+rVV10": {"on_each_pair's_order": {"agree": 1, "disagree": 0}, "mean_difference": 0.43, "mean_absolute_difference_as_percent_of_the_mean_size": 61.9}}}]}